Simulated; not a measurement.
{"formula": "Au8ZnGa2", "space_group": "P-1", "property": "plasma frequency and Fermi velocity", "method": {"name": "r²SCAN", "program": "The DFT code and BoltzTraP2 26.3.1", "known_error": "In our tests on 28 metals, its plasma frequencies missed the measured ones by 13% in the median and were mostly too high, most of all in the magnets Fe and FeSn, at 1.7 and 2.6 times the measured."}, "notes": ["BoltzTraP2 interpolated the bands from 4438 irreducible k-points. The sums over the Fermi surface are at 300 K, without spin–orbit coupling. The plasma frequency is Drude's, unscreened. All electrons are taken to have one mean free path λ, which isn't calculated. Correlations that make electrons heavier are left out."], "values": {"plasma_frequency_eV": 5.77, "rms_fermi_velocity_1e5_m_per_s": 10.0, "resistivity_times_mean_free_path_1e-16_ohm_m2": 15.6, "lowest_plasma_frequency_eV": 5.42, "highest_plasma_frequency_eV": 6.03, "resistivity_times_mean_free_path_along_best_axis_1e-16_ohm_m2": 14.6, "resistivity_times_mean_free_path_along_worst_axis_1e-16_ohm_m2": 17.2}, "structure": {"cell": {"a": 4.762, "b": 6.195, "c": 7.389, "alpha": 109.41, "beta": 106.88, "gamma": 96.66}, "sites": [["Au", "2i", 0.1768, 0.9632, 0.375], ["Au", "2i", 0.2139, 0.4383, 0.3342], ["Au", "2i", 0.2867, 0.6522, 0.0417], ["Au", "2i", 0.3774, 0.8682, 0.7675], ["Zn", "1a", 0, 0, 0], ["Ga", "2i", 0.2651, 0.3741, 0.6793]], "relaxed_in": "r²SCAN", "starting_structure": "a calculated one from the Alexandria database"}, "ground_state": {"method": "r²SCAN", "program": "dft", "energy_above_hull_meV_per_atom": 12, "magnetic_order": "none"}, "notes_on_the_results": {"notes": ["The plasma frequency is 6.03 eV at 4° from [1−10], 5.85 at 19° from [110] and 5.42 at 4° from the normal to the ab plane, with a root mean square of 5.77. On their own k-mesh, these sums have 0.22 states per eV and atom at the Fermi level.", "The resistivity times λ is 14.6 × 10⁻¹⁶ Ω m² at 10° from [1−10], 15.2 at 12° from [110] and 17.2 at 12° from the normal to the ab plane, with a harmonic mean of 15.6."]}, "run_times": {"this_property": ["r²SCAN single point with band energies, 12 runs (11 atoms, 240 k-points): from 26 s (bands at 212 k-points) to 40 s (bands at 887 k-points) on 16 vCPUs (AMD EPYC), summing to 6.8 min.", "BoltzTraP2, band interpolation and Boltzmann transport, 3 runs (11 atoms, 5 bands): from 8 s (212 irreducible k-points) to 13 s (1,562 irreducible k-points) on 4 vCPUs (AMD EPYC), summing to 31 s.", "BoltzTraP2, band interpolation and Boltzmann transport (11 atoms, 5 bands, 4,438 irreducible k-points): 3.4 min on 32 vCPUs (AMD EPYC).", "Together these used 3.7 vCPU-hours."]}}